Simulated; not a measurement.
{"formula": "Ca2ZnO3", "space_group": "Cmc2_1", "property": "point defect", "of": {"defect": "Zn on Ca's site"}, "method": {"name": "HSE06 supercell at one k-point, with the atoms held where r²SCAN left them after a search in PBEsol, and corrected for its size", "program": "VASP 6.6.1, with our DFT code for the band gap and the permittivities, and pydefect 0.10.1 for the correction"}, "notes": ["Charges from +2 to −2 were calculated, in a supercell of 72 atoms whose images lie 9.7 Å apart. There, at one mean-value k-point, away from Γ, VASP relaxed 17 defect structures with PBEsol, and then, with r²SCAN, the best at each charge that the defect held. A relaxation stops, often at its first step in the second functional, once it is predicted to gain under 4 meV more in the first or 8 meV in the second, and that gain is counted. One that runs out of steps may have up to 50 meV left. The size correction (after Kumagai and Oba) uses a static permittivity of 7.1 to 13.7 by axis.", "An electron that might trap itself beside it wasn't sought.", "The remaining notes are on the crystal's structure and ground state.", "The gap in r²SCAN is typically 20 to 30% too narrow, by our tests."], "caution": "Some of these results are doubtful; see the notes after them.", "values": {"stable_charges": null, "transition_levels": null}, "structure": {"cell": {"a": 11.246, "b": 6.483, "c": 4.83}, "sites": [["Ca", "8b", 0.1601, 0.1772, 0], ["Zn", "4a", 0, 0.3382, 0.4701], ["O", "4a", 0, 0.3683, 0.051], ["O", "8b", 0.1536, 0.1766, 0.5095]], "relaxed_in": "r²SCAN", "starting_structure": "a calculated one from the Alexandria database"}, "ground_state": {"method": "r²SCAN", "program": "our DFT code", "energy_above_hull_meV_per_atom": 100, "magnetic_order": "none"}, "notes_on_the_results": {"notes": ["VASP then ran HSE06 on three of the defect's structures and on the perfect cell, with the atoms held. Those are the states that were stable in r²SCAN or might become so, and the hybrid hasn't tested any other charge. The valence-band top is the perfect cell's highest level, moved by r²SCAN's step from its k-point to the true top, and the gap of 4.1 eV is HSE06's by our DFT code.", "Its levels in HSE06 aren't settled, since the study in r²SCAN, with self-interaction taken out, traps a hole on it, and the hybrid binds it less than that study does, and by under 0.6 eV if at all, on a structure from that study.", "Counting from the valence-band top, the study from r²SCAN's energies, in the same gap, has (+1/0) at 0.59 eV. That study's energy at a charge of +1 isn't plain r²SCAN's, whose self-interaction tends to spread a carrier. The trapped hole's energy is taken from its orbital, as calculated in the same structure without that carrier. Not all of that study's levels are settled.", "These further numbers aren't settled. By HSE06's own states, at +2, +1 and 0, (+2/+1) lies 0.10 eV above the valence-band top, and (+1/0) lies 0.17 eV above the valence-band top. The energy of so spread a hole depends on the cell. At its one k-point, the perfect crystal's highest filled level lies 0.00 eV below the valence-band top, and the hole gains up to 0.12 eV by exchange with itself.", "Another form of this crystal is 2 meV per atom lower, so this one may be unstable to a distortion that this supercell can't hold."], "on_the_method": {"known_error": "This sort of defect wasn't checked systematically, but donors' levels deeper than 0.1 eV were 0.3 eV from measured ones on average, and anion vacancies' 0.5 eV."}}, "run_times": {"this_property": ["Our DFT code, r²SCAN single point (12 atoms, 48 k-points): 9 s on 4 vCPUs (AMD EPYC).", "Our DFT code, HSE06 single point with band energies (12 atoms, 48 k-points, bands at 1 k-point): 50 s on 16 vCPUs (AMD EPYC).", "Our DFT code, r²SCAN single point with band energies (12 atoms, 150 k-points, bands at 4 k-points): 14 s on 4 vCPUs (AMD EPYC).", "Our DFT code, r²SCAN DFPT Γ-point phonons, permittivity and Born charges with their ground state (12 atoms, 48 k-points, further k-points of its own for the field's response): 32 s on 16 vCPUs (AMD EPYC).", "pydefect, finite-size charge corrections, 23 runs: 2 to 6 s each on 4 vCPUs, summing to 64 s.", "Its runs, timed or not, include those on the perfect crystal, and the semilocal search for the defect's structures."]}}